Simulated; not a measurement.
{"material": "amorphous SiO₂/largely crystalline HfO₂ with an oxide layer of 75% Sr and 25% Mg", "family": "dipole layers between amorphous silica and largely crystalline hafnia", "design": {"dopant": "Mg", "codopant": "Sr", "share": 75}, "added_cations_1e14_per_cm2": {"Mg": 1.81, "Sr": 5.44}, "method": "Learned potentials made this structure. NEP89 quenched the two films, and PET-MAD relaxed them, and then, with every mass set to 25 u, melted the middle of the stack at 5000 K, held it at 3200 K for 4.5 ps, cooled it to 1400 K in 9 ps and then to 100 K, and relaxed it. r²SCAN at 500 eV (PAW, Γ point, dipole correction) then relaxed it for up to 12 steps, towards 0.12 eV/Å. Atoms tagged 0 stayed where the potentials put them, and those tagged 2 moved as one body. The undoped stacks' and crystalline oxides' values were calculated beforehand in the DFT code, with the same PAW files. A threshold shift is the vacuum step of a blank, which is the same stack with a layer of HfO₂, less this stack's.", "check_against_measurements": "This method missed its check: for six elements, differences between mean shifts were 0.32 V off, where 0.25 was allowed and predicting no change gives 0.44. That supports a large change's direction, and not its size. The other quantities are unchecked. Measured with Sr alone, in other stacks: the most negative of five caps of unknown dose (Kirsch et al., Applied Physics Letters, 2008), whose shifts were 0.25 to 0.6 V in size (Sivasubramani et al., VLSI Symposium 2007).", "limits": "There is no silicon channel, gate metal or fixed charge, and the layer was put at the interface by hand. The potentials have no explicit long-range electrostatics. PET-MAD's energies favour large dipoles more than r²SCAN's do, so it probably exaggerates differences between layers. The slab's free faces can set its gap. The melt's height is fixed by an assumed volume for each oxide, which the added thickness mostly repeats.", "note": "This is one small glass. Its step scatters from glass to glass by 0.6 to 1.2 V, depending on the layer, so only the mean of many is a prediction. A state's shares are as the DFT code divides it among the atoms, and another division would give other shares.", "zero_of_the_shifts": "The blank only adds HfO₂ to HfO₂, which should shift nothing, yet its vacuum step lies 0.26 ± 0.05 V from that of the stack with no layer, for an unknown cause. So the zero of these shifts is unsure by about that much, and those from the blank were mostly more negative than the measured ones.", "threshold_shift_of_all_cells_V": {"mean": -1.016, "standard_error": 0.078, "cells": 127, "mean_from_the_stack_with_no_layer": -0.744}, "r2SCAN": {"vacuum_step_hafnia_less_silica_eV": 0.115, "slab_gap_eV": 4.036, "highest_filled_state_shares": {"Si": 0.0, "O": 0.96, "Hf": 0.04, "Mg": 0.0, "Sr": 0.0}, "lowest_empty_state_shares": {"Si": 0.18, "O": 0.69, "Hf": 0.05, "Mg": 0.01, "Sr": 0.07}, "threshold_shift_V": -1.981, "largest_force_left_eV_per_angstrom": 0.092, "dopants": {"Mg": {"effective_coordination_number": 3.86, "oxygen_bond_angstrom": 1.987, "share_of_its_oxygens_on_Si": 0.38, "share_of_its_oxygens_on_Hf": 0.62}, "Sr": {"effective_coordination_number": 5.57, "oxygen_bond_angstrom": 2.543, "share_of_its_oxygens_on_Si": 0.35, "share_of_its_oxygens_on_Hf": 0.73}}, "Si_O_Si_bridges": 43, "oxygens_on_one_Si": 10, "O_O_bonds": 0}, "structure_from_the_learned_potentials": {"cell_angstrom": [10.5, 10.5, 29.0], "elements": "Si O O O O Si O Si O O O O O O O O Si O O O O Si Si O Si Si Si Si O O O O O O O O O Si O O O Si Si O O O Si O Si Si Si Si O O Si O O O O O O O Si Si O O Si Si O Si O O O O O O O Hf O O O O O O Hf Hf Hf Hf Hf Hf Hf O O Hf Hf Hf Hf Hf Hf Hf Hf Hf Hf O O O O O Hf O O O Hf O O Hf O O O O O O O O O O O O O Hf O O Hf O O O O O Hf O O O O O O Mg O O O O Sr O Mg O Sr Sr Sr Sr O Sr", "tags": "0000011001100101111111111000100010000001101111100111010010010100111111102211121211121211122221211111122122122111212211122212221222112222111221121111111111111111", "positions_angstrom": [[9.438, 1.567, 7.438], [3.667, 6.087, 7.598], [10.252, 8.343, 5.818], [7.912, 2.169, 7.591], [0.241, 3.894, 8.719], [1.066, 7.73, 14.487], [7.79, 5.404, 15.453], [0.986, 3.529, 7.346], [6.335, 0.138, 7.352], [7.086, 4.862, 10.419], [5.036, 3.141, 11.658], [3.45, 8.221, 9.121], [4.907, 9.695, 5.461], [1.504, 2.065, 11.005], [9.073, 8.654, 8.317], [1.441, 4.118, 12.659], [1.602, 5.638, 12.099], [5.585, 0.662, 11.623], [0.886, 5.772, 10.662], [3.152, 2.241, 13.197], [2.128, 7.394, 15.791], [6.384, 6.28, 10.57], [6.812, 10.403, 12.47], [1.047, 6.498, 13.366], [10.262, 5.012, 9.78], [6.342, 1.71, 7.708], [2.511, 9.424, 8.531], [1.383, 8.343, 6.021], [9.318, 9.518, 13.266], [2.467, 2.821, 7.468], [5.47, 8.047, 7.401], [5.261, 2.635, 6.892], [7.494, 0.972, 13.493], [9.355, 0.16, 6.657], [1.267, 4.969, 6.672], [10.402, 2.577, 6.582], [9.43, 6.233, 9.058], [3.481, 10.419, 5.872], [10.253, 1.352, 8.832], [1.842, 10.345, 9.668], [5.2, 6.335, 9.526], [2.72, 5.62, 6.351], [4.545, 3.182, 13.242], [9.489, 4.101, 10.853], [5.801, 1.903, 9.254], [5.761, 6.458, 12.072], [1.624, 2.512, 12.593], [7.583, 8.795, 6.072], [6.082, 9.27, 6.537], [5.961, 2.062, 10.847], [4.309, 6.195, 12.817], [8.909, 7.662, 9.576], [2.229, 6.995, 5.587], [10.304, 0.277, 11.231], [9.071, 9.065, 6.728], [2.196, 9.582, 5.302], [0.622, 1.729, 13.603], [1.453, 8.596, 7.627], [3.56, 4.339, 5.684], [7.409, 7.468, 10.184], [3.37, 10.364, 7.513], [9.746, 8.238, 10.852], [4.518, 7.212, 8.41], [3.714, 2.834, 6.371], [5.536, 2.747, 14.419], [7.915, 4.473, 12.923], [9.328, 9.589, 11.666], [7.997, 3.966, 11.433], [3.106, 6.122, 11.73], [0.704, 0.948, 10.101], [7.508, 2.441, 11.159], [3.457, 1.497, 5.442], [0.316, 9.745, 21.671], [3.82, 1.971, 21.879], [4.258, 4.76, 13.556], [10.46, 1.143, 18.607], [3.053, 0.57, 17.694], [7.318, 0.499, 23.26], [5.561, 8.496, 20.002], [7.314, 9.745, 21.673], [8.74, 2.933, 20.045], [2.188, 3.309, 20.038], [0.189, 6.49, 17.652], [5.566, 6.906, 23.691], [7.311, 4.29, 19.428], [3.818, 0.498, 23.259], [9.325, 0.929, 14.246], [7.051, 1.197, 19.739], [7.034, 6.13, 17.099], [2.067, 8.336, 22.156], [9.067, 3.09, 22.175], [9.065, 4.464, 23.645], [2.068, 1.649, 23.695], [7.487, 8.327, 19.366], [5.567, 8.336, 22.155], [0.296, 9.892, 19.569], [1.912, 2.007, 18.544], [3.726, 9.806, 19.375], [4.134, 8.157, 15.747], [3.937, 4.356, 19.277], [1.85, 7.425, 18.023], [7.316, 5.756, 23.27], [3.816, 5.756, 23.27], [8.592, 4.318, 17.769], [9.066, 6.905, 23.691], [5.565, 9.71, 23.622], [8.15, 10.283, 19.015], [2.065, 4.464, 23.644], [5.568, 3.088, 22.176], [2.69, 5.816, 18.88], [5.695, 4.959, 18.168], [1.967, 8.436, 19.896], [0.316, 5.755, 23.269], [5.805, 7.171, 15.932], [3.815, 4.496, 21.69], [0.318, 0.499, 23.259], [9.355, 8.373, 20.104], [8.833, 2.627, 15.381], [7.85, 8.01, 17.394], [0.316, 4.497, 21.689], [5.566, 4.464, 23.644], [7.317, 4.498, 21.689], [4.099, 10.012, 15.224], [0.317, 1.974, 21.88], [9.07, 9.708, 23.624], [2.066, 6.905, 23.689], [10.073, 7.619, 15.116], [3.817, 7.219, 21.874], [0.316, 7.219, 21.872], [9.067, 8.335, 22.156], [7.207, 2.165, 18.005], [2.057, 0.468, 19.948], [2.069, 3.088, 22.176], [9.068, 1.648, 23.697], [7.316, 7.219, 21.873], [7.319, 1.974, 21.881], [0.57, 3.171, 17.327], [5.685, 3.179, 20.093], [9.197, 2.29, 17.393], [5.57, 1.648, 23.698], [2.068, 9.711, 23.624], [9.586, 0.186, 16.016], [7.623, 6.256, 19.269], [3.812, 9.744, 21.671], [3.52, 3.148, 17.824], [9.565, 8.688, 16.716], [6.158, 9.15, 13.173], [7.822, 10.002, 11.237], [0.674, 9.154, 17.726], [1.593, 9.116, 13.901], [1.699, 0.125, 15.789], [3.699, 8.457, 17.734], [7.327, 3.669, 14.562], [4.028, 7.424, 13.785], [5.065, 1.578, 16.736], [7.634, 7.324, 13.899], [0.206, 4.866, 19.332], [10.226, 5.067, 15.778], [5.289, 0.557, 19.234], [3.746, 9.724, 12.797]]}, "structure_after_r2SCAN": {"cell_angstrom": [10.5, 10.5, 29.0], "elements": "Si O O O O Si O Si O O O O O O O O Si O O O O Si Si O Si Si Si Si O O O O O O O O O Si O O O Si Si O O O Si O Si Si Si Si O O Si O O O O O O O Si Si O O Si Si O Si O O O O O O O Hf O O O O O O Hf Hf Hf Hf Hf Hf Hf O O Hf Hf Hf Hf Hf Hf Hf Hf Hf Hf O O O O O Hf O O O Hf O O Hf O O O O O O O O O O O O O Hf O O Hf O O O O O Hf O O O O O O Mg O O O O Sr O Mg O Sr Sr Sr Sr O Sr", "tags": "0000011001100101111111111000100010000001101111100111010010010100111111102211121211121211122221211111122122122111212211122212221222112222111221121111111111111111", "positions_angstrom": [[9.438, 1.567, 7.438], [3.667, 6.087, 7.598], [10.252, 8.343, 5.818], [7.912, 2.169, 7.591], [0.241, 3.894, 8.719], [1.145, 7.635, 14.358], [7.938, 5.261, 15.361], [0.986, 3.529, 7.346], [6.335, 0.138, 7.352], [7.141, 4.822, 10.298], [5.147, 3.117, 11.628], [3.45, 8.221, 9.121], [4.907, 9.695, 5.461], [1.546, 2.063, 10.943], [9.073, 8.654, 8.317], [1.501, 4.074, 12.596], [1.713, 5.564, 11.981], [5.666, 0.62, 11.589], [0.998, 5.745, 10.55], [3.24, 2.195, 13.105], [2.217, 7.264, 15.631], [6.443, 6.234, 10.522], [6.9, 10.355, 12.425], [1.153, 6.469, 13.189], [10.29, 5.028, 9.764], [6.342, 1.71, 7.708], [2.511, 9.424, 8.531], [1.383, 8.343, 6.021], [9.361, 9.441, 13.225], [2.467, 2.821, 7.468], [5.47, 8.047, 7.401], [5.261, 2.635, 6.892], [7.606, 0.951, 13.399], [9.355, 0.16, 6.657], [1.267, 4.969, 6.672], [10.402, 2.577, 6.582], [9.43, 6.233, 9.058], [3.481, 10.419, 5.872], [10.253, 1.352, 8.832], [1.838, 10.336, 9.656], [5.244, 6.348, 9.499], [2.72, 5.62, 6.351], [4.634, 3.12, 13.203], [9.54, 4.16, 10.883], [5.779, 1.871, 9.235], [5.85, 6.361, 12.029], [1.712, 2.474, 12.535], [7.583, 8.795, 6.072], [6.082, 9.27, 6.537], [6.032, 2.017, 10.815], [4.393, 6.088, 12.742], [8.936, 7.663, 9.574], [2.229, 6.995, 5.587], [10.333, 0.276, 11.235], [9.071, 9.065, 6.728], [2.196, 9.582, 5.302], [0.728, 1.675, 13.538], [1.453, 8.596, 7.627], [3.56, 4.339, 5.684], [7.455, 7.449, 10.202], [3.37, 10.364, 7.513], [9.831, 8.22, 10.809], [4.518, 7.212, 8.41], [3.714, 2.834, 6.371], [5.608, 2.624, 14.361], [7.846, 4.395, 12.842], [9.384, 9.549, 11.635], [8.019, 3.93, 11.353], [3.243, 5.937, 11.61], [0.713, 0.947, 10.091], [7.596, 2.398, 11.01], [3.457, 1.497, 5.442], [0.436, 9.445, 21.506], [3.94, 1.671, 21.714], [4.352, 4.692, 13.552], [10.604, 0.912, 18.459], [3.194, 0.32, 17.596], [7.439, 0.199, 23.095], [5.666, 8.204, 19.844], [7.435, 9.444, 21.508], [8.828, 2.641, 19.855], [2.302, 3.077, 19.892], [0.32, 6.259, 17.496], [5.687, 6.605, 23.526], [7.418, 4.07, 19.275], [3.938, 0.197, 23.093], [9.438, 0.862, 14.171], [7.199, 0.977, 19.571], [7.118, 5.944, 16.979], [2.187, 8.036, 21.99], [9.188, 2.789, 22.01], [9.186, 4.163, 23.479], [2.189, 1.349, 23.53], [7.604, 8.116, 19.236], [5.688, 8.035, 21.99], [0.384, 9.648, 19.429], [2.033, 1.765, 18.429], [3.853, 9.563, 19.247], [4.226, 7.988, 15.629], [4.056, 4.107, 19.132], [1.97, 7.199, 17.879], [7.437, 5.455, 23.105], [3.937, 5.456, 23.104], [8.718, 4.098, 17.665], [9.187, 6.604, 23.525], [5.686, 9.41, 23.457], [8.38, 10.066, 18.945], [2.185, 4.163, 23.479], [5.688, 2.787, 22.011], [2.823, 5.572, 18.702], [5.808, 4.709, 18.013], [2.064, 8.177, 19.735], [0.437, 5.455, 23.103], [5.881, 6.955, 15.768], [3.935, 4.195, 21.525], [0.438, 0.199, 23.093], [9.481, 8.063, 19.938], [8.966, 2.533, 15.26], [7.915, 7.844, 17.248], [0.436, 4.197, 21.524], [5.687, 4.164, 23.479], [7.438, 4.197, 21.524], [4.198, 9.852, 15.137], [0.438, 1.674, 21.715], [9.19, 9.408, 23.458], [2.186, 6.605, 23.524], [10.157, 7.492, 14.98], [3.938, 6.919, 21.708], [0.436, 6.918, 21.707], [9.188, 8.034, 21.99], [7.334, 1.883, 17.799], [2.162, 0.217, 19.823], [2.189, 2.788, 22.01], [9.188, 1.347, 23.532], [7.437, 6.918, 21.707], [7.439, 1.673, 21.716], [0.713, 2.947, 17.188], [5.808, 2.909, 19.919], [9.337, 2.065, 17.283], [5.69, 1.348, 23.532], [2.188, 9.41, 23.458], [9.666, 0.09, 15.934], [7.696, 6.049, 19.104], [3.933, 9.444, 21.505], [3.637, 2.9, 17.688], [9.642, 8.518, 16.593], [6.262, 9.099, 13.134], [7.89, 9.958, 11.171], [0.775, 8.934, 17.573], [1.651, 9.043, 13.795], [1.773, -0.066, 15.756], [3.818, 8.222, 17.599], [7.412, 3.53, 14.496], [4.07, 7.354, 13.636], [5.183, 1.338, 16.614], [7.705, 7.207, 13.855], [0.345, 4.654, 19.194], [10.349, 4.851, 15.655], [5.455, 0.263, 19.082], [3.832, 9.667, 12.756]]}, "run_times": ["melt and quench of 2 cells with the learned potential PET-MAD, 64 runs (160 atoms): 2,063 to 6,401 s each on 4 vCPUs (AMD EPYC, Intel Xeon).", "r²SCAN relaxation, 127 runs (160 atoms): 87 to 799 s each on 16 vCPUs (AMD EPYC, Intel Xeon).", "HSE06 single point, 4 runs (160 atoms): 402 to 529 s each on 16 vCPUs (AMD EPYC)."]}